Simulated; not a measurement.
{"formula": "Ca5V3O12F", "space_group": "P-1", "property": "lattice thermal conductivity", "of": {"temperature_K": 300}, "method": {"name": "the phonons' Boltzmann equation with three-phonon, four-phonon and isotope scattering, and wave-like tunnelling between branches, on forces from r²SCAN", "program": "The DFT code, phono3py 4.13 and FourPhonon 1.3, with our own scripts for the force constants", "known_error": "In our test of r²SCAN near 300 K on 7 crystals with such strongly damped phonons, it was typically a factor of 1.4 from the measured value, and mostly too low."}, "notes": ["The conductivity is a mean over directions, for the perfect lattice as it is at 0 K, whether or not that survives to this temperature.", "The force constants were fitted to the forces in 142 randomly displaced supercells, with Born charges found by perturbation theory with r²SCAN.", "The strongest bonds set the cubic forces' share, which says little of a loosely held atom.", "The carriers' medians are weighted by the heat that each mode carries, and that of the free path needn't be the product of the other two. These medians follow whichever modes still carry the heat, so more scattering can raise them.", "Branches are counted from the lowest at each wavevector.", "The phonons' mesh has 125 wavevectors, and a listed mode's share of the heat is that of all its equivalent wavevectors together. The modes nearest Γ also stand for the longer waves that the mesh misses, so their shares, and those of the lowest frequencies, depend on the mesh. The four-phonon rates are sampled at random, so the lifetime and share of a mode that is scattered mostly that way can be far off.", "Tunnelling between branches is in the conductivity, and is left out of the shares of the heat and of the medians.", "An element's sites are numbered in the order in which the structure lists them.", "Wavevectors q are in the reciprocal axes of the conventional cell.", "The remaining notes are on the crystal's structure and ground state.", "In our tests on thirteen oxides of pentavalent V, the gap in r²SCAN was from 13% narrower than the measured one to 30% wider, and more often wider."], "caution": "Some of these results are doubtful; see the notes after them.", "values": {"conductivity_W_per_m_K": 1.1, "conductivity_by_axis_W_per_m_K": {"a": 1.2, "b": 1.1, "c": 1.2}, "principal_conductivities_W_per_m_K": [1.1, 1.2, 1.2], "isotopically_pure_conductivity_W_per_m_K": 1.1, "conductivity_in_100_nm_grains_W_per_m_K": 1.1, "conductivity_by_axis_within_one_100_nm_grain_W_per_m_K": {"a": 1.1, "b": 1.1, "c": 1.1}, "frequency_below_which_heat_is_carried_in_100_nm_grains_cm-1": {"50%": 82, "90%": 315}, "percent_of_heat_by_the_lowest_three_branches_in_100_nm_grains": 43, "lattice_thermal_diffusivity_mm2_per_s": 0.48, "isochoric_heat_capacity_MJ_per_m3_K": 2.36, "heat_carriers": {"median_free_path_nm": 1.3, "median_speed_km_per_s": 1.9, "median_lifetime_ps": 0.79, "percent_of_heat_capacity_that_carries_half_the_heat": 1.9}, "frequency_below_which_heat_is_carried_cm-1": {"50%": 78, "90%": 308}, "percent_of_heat_by_frequency_cm-1": {"0 to 50": 38, "50 to 100": 20, "100 to 150": 13, "150 to 200": 10, "200 to 250": 5, "250 to 300": 4, "300 to 350": 2, "350 to 400": 2, "400 to 450": 2, "over 450": 4}, "percent_of_heat_by_branch": {"1": 13, "2": 27, "3": 6, "4": 3, "5": 2, "6": 3, "7 to 126": 47}, "modes_that_carry_the_most_heat": [{"branch": 2, "at": "q = (0, 1/5, −1/5)", "equivalent_wavevectors": 2, "frequency_cm-1": 27, "speed_km_per_s": 3.3, "lifetime_ps": 8.6, "percent_of_heat": 4.3}, {"branch": 2, "at": "q = (0, 0, 1/5)", "equivalent_wavevectors": 2, "frequency_cm-1": 27, "speed_km_per_s": 3.4, "lifetime_ps": 6.8, "percent_of_heat": 3.6}, {"branch": 2, "at": "q = (1/5, 0, −1/5)", "equivalent_wavevectors": 2, "frequency_cm-1": 41, "speed_km_per_s": 3.2, "lifetime_ps": 4.4, "percent_of_heat": 2.2}, {"branch": 2, "at": "q = (1/5, 0, 0)", "equivalent_wavevectors": 2, "frequency_cm-1": 29, "speed_km_per_s": 3.1, "lifetime_ps": 3.1, "percent_of_heat": 2.0}, {"branch": 2, "at": "q = (0, 1/5, 0)", "equivalent_wavevectors": 2, "frequency_cm-1": 27, "speed_km_per_s": 3.2, "lifetime_ps": 3.8, "percent_of_heat": 1.9}, {"branch": 1, "at": "q = (0, 0, 1/5)", "equivalent_wavevectors": 2, "frequency_cm-1": 23, "speed_km_per_s": 3.0, "lifetime_ps": 4.4, "percent_of_heat": 1.8}, {"branch": 2, "at": "q = (1/5, 1/5, −1/5)", "equivalent_wavevectors": 2, "frequency_cm-1": 41, "speed_km_per_s": 3.2, "lifetime_ps": 3.4, "percent_of_heat": 1.7}, {"branch": 3, "at": "q = (0, 0, 1/5)", "equivalent_wavevectors": 2, "frequency_cm-1": 47, "speed_km_per_s": 5.0, "lifetime_ps": 1.4, "percent_of_heat": 1.6}], "heat_capacity_weighted_anharmonic_linewidth_percent_of_frequency": 6.4, "cubic_forces_at_classical_thermal_displacements_percent_of_harmonic": 15, "four_phonon_percent_of_heat_carrying_phonons_scattering": 20, "tunnelling_percent_of_conductivity": 64}, "structure": {"cell": {"a": 6.992, "b": 9.619, "c": 9.676, "alpha": 119.82, "beta": 91.01, "gamma": 90.43}, "sites": [["Ca", "2i", 0.0029, 0.1609, 0.3061], ["Ca", "2i", 0.2393, 0.7348, 0.0028], ["Ca", "2i", 0.2502, 0.2591, 0.7564], ["Ca", "2i", 0.2613, 0.4971, 0.2436], ["Ca", "2i", 0.4981, 0.1613, 0.3474], ["V", "2i", 0.2386, 0.524, 0.6322], ["V", "2i", 0.2417, 0.8692, 0.3961], ["V", "2i", 0.2705, 0.1018, 0.9727], ["O", "2i", 0.0413, 0.6038, 0.7451], ["O", "2i", 0.0631, 0.1502, 0.9153], ["O", "2i", 0.0732, 0.7233, 0.2985], ["O", "2i", 0.2131, 0.9703, 0.5997], ["O", "2i", 0.2219, 0.3216, 0.5118], ["O", "2i", 0.2453, 0.9879, 0.3118], ["O", "2i", 0.2792, 0.1924, 0.176], ["O", "2i", 0.2749, 0.8955, 0.8746], ["O", "2i", 0.2748, 0.6247, 0.529], ["O", "2i", 0.4157, 0.5618, 0.7686], ["O", "2i", 0.4474, 0.1696, 0.9018], ["O", "2i", 0.452, 0.7714, 0.3664], ["F", "2i", 0.2462, 0.4919, 1.0016]], "relaxed_in": "r²SCAN", "starting_structure": "a measured one from the Crystallography Open Database"}, "ground_state": {"method": "r²SCAN", "program": "dft", "energy_above_hull_meV_per_atom": 0, "magnetic_order": "none"}, "notes_on_the_results": {"notes": ["The direction of the lowest principal value lies 24° from the normal to a and c.", "The conductivity would be 12% higher without four-phonon scattering, and unchanged in the relaxation-time approximation.", "Our own correction for the longest sound waves, which phono3py's mesh samples poorly, gives 5% of the conductivity.", "The grains' walls are taken to scatter every phonon. The conductivity in grains includes 0.73 W/(m K) of tunnelling, which was calculated again with the walls' scattering added to the modes' widths. The values by axis within one grain include tunnelling.", "Tunnelling isn't calculated again for the mean values without four-phonon scattering and with one isotope of each element, but is held at 0.73 W/(m K).", "By the fitted force constants, the lowest optical mode at Γ is 45 cm⁻¹, with 59% of its kinetic energy on O (11% on O2) and 29% on Ca (18% on Ca5); and the lowest mode of the waves that double the cell, at q = (0, 1/2, 0), is 41 cm⁻¹, with 43% of its kinetic energy on O (10% on O10), 33% on Ca (11% on Ca1) and 22% on V (13% on V3). A mode can be low because its atoms are heavy, so these shares needn't show which atom is held most loosely.", "At 300 K its phonons are strongly damped. Heat then also shifts their frequencies, which is left out, and can change the value by a third or more.", "A separate calculation of its harmonic spectrum, by frozen waves, found no imaginary mode at its own wavevectors."]}, "run_times": {"this_property": ["Drawing of randomly displaced supercells: 9 s on 4 vCPUs (AMD EPYC).", "r²SCAN single point, 146 runs: from 7 s (126 atoms, 2 k-points) to 94 s (210 atoms, 4 k-points) on 16 vCPUs, summing to 73 min.", "r²SCAN DFPT permittivity and Born charges with their ground state (42 atoms, 24 k-points, further k-points of its own for the field's response): 50 s on 16 vCPUs (Intel Xeon).", "phono3py and FourPhonon, phonon Boltzmann transport with three-phonon scattering and randomly sampled four-phonon processes, after a fit of force constants to given forces (42 atoms, 125 three-phonon q-points): 78 min on 16 vCPUs (Intel Xeon).", "Together these used 40 vCPU-hours."]}}